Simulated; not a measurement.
{"formula": "Np(SeO3)2", "space_group": "P2_1/c", "property": "orbital make-up of the electronic states", "method": {"name": "r²SCAN+U (U = 1 eV on Np), with Löwdin's projections of the states", "program": "dft", "known_error": "We haven't tested it with a U on an f shell, and without a U another choice of orbitals often changes a share by 10 to 60% of itself, and typically moves a centre by 0.1 eV, or by 0.3 for an early metal's d and 0.7 for a metal's p."}, "notes": ["The DFT code projects the states on free atoms' orbitals, made orthogonal by Löwdin's method, and our own script averages over energy, so counts and shares are approximate.", "A shell's centre is the mean energy of the middle 80% of its filled states, over all its element's atoms, and its marks are the means around their 10% and 90% points. Its count includes its share of the bonds, so a formally empty shell has one too.", "What a shell has below the lowest energy that is counted, as in the 2s bands of N, O and F, is left out, so its count can be short.", "Energies are from the valence-band top, and states are counted down to −12 eV. A shell may have gaps between its marks, so its centre is a mean and needn't be a level. Weight in a distant band can pull a mark far out, and the centre too.", "The U lowers the filled states of the shell that it acts on and raises the empty ones, so these figures depend on its size.", "In reality the 5f states of Np are much changed by spin–orbit coupling and by correlation, which are left out, so their figures are only a rough guide.", "The shares of the highest filled and the lowest empty state are means over any states that are degenerate with them. Those within 0.3 eV can differ, since a flatter band nearby can outweigh that state.", "The rest of the states lies in shells that aren't named, such as most elements' outer s, or in no orbital, as between the atoms. Most metals' empty p shells aren't projected on, so their neighbours' counts and shares take in part of that weight.", "The d shell of Np is wide enough to take in part of the neighbours' states, so its weight in the filled states can be too high.", "These states are calculated without spin–orbit coupling, which would split Se 4p.", "The remaining notes are on the crystal's structure and ground state.", "The ground state's moments on neptunium are the spins alone, without the orbital moments that spin–orbit coupling brings. The real moments on neptunium, and their order, may be quite different, or they may vanish.", "r²SCAN+U can choose the wrong magnetic order, or give one to a crystal that really has none."], "caution": "The crystal's structure or ground state is in some doubt; see the notes after the results.", "values": {"filled_shells": {"Np 6d": {"electrons_per_atom": 1.4, "centre_eV": -4.16, "lower_mark_eV": -7.7, "upper_mark_eV": -1.7}, "Np 5f": {"electrons_per_atom": 3.6, "centre_eV": -0.87, "lower_mark_eV": -3.1, "upper_mark_eV": -0.1}, "Se 4p": {"electrons_per_atom": 2.1, "centre_eV": -5.11, "lower_mark_eV": -6.6, "upper_mark_eV": -1.5}, "O 2p": {"electrons_per_atom": 4.8, "centre_eV": -3.01, "lower_mark_eV": -6.3, "upper_mark_eV": -1.1}}, "shares_within_0.3_eV_of_the_valence_band_top_percent": {"Np 5f": 65, "O 2p": 30, "Se 4p": 2, "Np 6d": 1, "the rest": 3}, "shares_within_0.3_eV_of_the_conduction_band_bottom_percent": {"Np 5f": 90, "O 2p": 6, "Se 4p": 2, "Np 6d": 1, "the rest": 2}, "shares_of_the_highest_filled_state_percent": {"Np 5f": 62, "O 2p": 35, "Se 4p": 1, "the rest": 2}, "shares_of_the_lowest_empty_state_percent": {"Np 5f": 93, "O 2p": 3, "Se 4p": 2, "Np 6d": 1, "the rest": 2}, "other_spins_edge_below_the_valence_band_top_eV": 0.37, "other_spins_edge_above_the_conduction_band_bottom_eV": 0.93, "top_and_bottom_have_opposite_spins": false}, "structure": {"cell": {"a": 7.033, "b": 10.753, "c": 8.668, "beta": 125.64}, "sites": [["Np", "4e", 0.2453, 0.0976, 0.4893], ["Se", "4e", 0.1943, 0.7165, 0.9317], ["Se", "4e", 0.2857, 0.073, 0.072], ["O", "4e", 0.0089, 0.6021, 0.9159], ["O", "4e", 0.0516, 0.743, 0.2019], ["O", "4e", 0.1517, 0.0847, 0.1831], ["O", "4e", 0.3875, 0.6057, 0.957], ["O", "4e", 0.4129, 0.2173, 0.1222], ["O", "4e", 0.4707, 0.016, 0.782]], "relaxed_in": "r²SCAN+U (U = 1 eV on Np)", "starting_structure": "a measured one from the Crystallography Open Database"}, "ground_state": {"method": "r²SCAN+U", "program": "dft", "energy_above_hull_meV_per_atom": 0, "magnetic_order": "ferromagnetic", "kind_of_order_is_decided_in_this_method": false}, "notes_on_the_results": {"notes": ["The remaining notes are on the crystal's structure and ground state.", "The magnetic order is undecided, since the lowest states are too close to rank with confidence.", "The gap depends on the order: in r²SCAN+U and on the same k-points, another state, with opposed spins and no net moment, has a gap that is 0.14 eV wider.", "The electrons with a U may settle in several states, and this is the lowest that a search found in this cell."]}, "run_times": {"this_property": ["r²SCAN+U single point with density of states (36 atoms, 48 k-points, 384-point k-mesh for the density of states, spin-polarised): 6.5 min on 16 vCPUs (AMD EPYC)."]}}